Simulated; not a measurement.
{"fragment": "CH3CC", "formula": "C3H3", "face": "C49-TiSi₂(021)", "about": "Part of a network of reactions for the thermal atomic layer deposition of TiSi2 on itself. The slab was cut from the crystal at rev-vdW-DF2's lattice (a = 3.537, b = 13.585, c = 3.572 Å), and is 8.6 Å thick, with its lowest 56% of atoms held and Si outermost. In rev-vdW-DF2 it had the lowest surface energy, by only 0.1%, of 34 endings of 9 low-index faces that aren't polar, each in its smallest cell, at chemical potentials midway between those of the film's equilibria with its two neighbouring solids. In rev-vdW-DF2's tests of this slab with Cl, CO and an adatom, a finer k-mesh than the energies' moved an energy of adsorption by up to 0.010 eV (0.7%), a wider cell (where the site was the same) by 0.01 eV (0.8%), and more held layers by 0.04 eV (3.3%), where the percentages are of those energies' mean size. By rev-vdW-DF2's static energies this ending would take up more Si even at the film's Si-poor limit, so a lone fragment here binds to a face that would probably be partly covered. The solid TiSi2 of a cycle's reactions is the usual form, against which this one's static energy is -0.015 eV an atom in rev-vdW-DF2. The film is taken to be this form of the crystal, though it may grow in another, or be amorphous.", "method": "Plane-wave PAW DFT. rev-vdW-DF2 made the structures and vibrations, from starts that learned potentials proposed, and r²SCAN+rVV10, optB88-vdW and RPBE are single points on those structures. optB88-vdW is close kin to rev-vdW-DF2, so their agreement shows little, and RPBE has no dispersion, so it binds large fragments too weakly. A star marks what is adsorbed. Each fragment is alone in its cell on a clean face, where a film that grows is crowded and rough. Energies are electronic, with no zero-point energy unless they say so. The slab is Ti30Si60, with its lowest 50 atoms held, in a cell of 1.36 nm² by 25 Å, with a dipole correction. Its k-mesh is 2×2 shifted for structures and 3×3 for energies, which are extrapolated from a Gaussian smearing of 0.2 eV. Each energy had a search for lower electronic states. rev-vdW-DF2's also tested for a magnet, and the other methods have spin only where it found one. Free molecules and solids were relaxed in rev-vdW-DF2 too, in cells and meshes of their own, and each method has one cutoff for them and the slab. Atoms count as bonded within 1.22 times the sum of their covalent radii plus 0.1 Å, and hollows of different stacking aren't told apart. Wavenumbers are with the slab held still, so by the reduced mass the stretch of a bond to one of its atoms is too low, by up to about half where that atom is much the lighter.", "search": "The learned potential PET-MAD relaxed 112 starts, which were made by docking it at random sites. It then tried 64 changes to the lowest. Another learned potential relaxed 144 more starts. DFT relaxed 5 of the proposed structures.", "known_errors": ["Against 9 binding energies of H, O and small molecules on Ru, Rh and Ir, derived from measurements, the mean absolute error was 0.33 eV (29% of the mean size) in rev-vdW-DF2, 0.49 (43%) in r²SCAN+rVV10, 0.33 (29%) in optB88-vdW and 0.29 (25%) in RPBE. In rev-vdW-DF2, all of them were too strong. RPBE's error is mostly that of NH₃ and two alkanes, which it binds too weakly or not at all. In rev-vdW-DF2, 7 differences between them of over 0.2 eV (0.61 on average) were 25% off, and 100% had the right sign. So rev-vdW-DF2 missed our pass mark (0.2 eV and 25%, with differences under 50% off and 85% right in sign). Trends between faces are barely tested. No measured case had a halogen, a precursor or a large ligand, or was on Mo or a compound.", "A random 75 early fragments were searched again, about three times as hard and from another seed. In rev-vdW-DF2 that found a state over 0.1 eV lower (3% of a mean formation energy) in 6 of them, by at most 0.8 eV. The larger ones among them had had about 50 to 65 starts on PET-MAD, where later ones have 112."], "formation_energy_eV": {"reaction": "3 CH4(g) → CH3CC* + 4.5 H2(g)", "rev-vdW-DF2": 3.03, "r²SCAN+rVV10": 3.48, "optB88-vdW": 3.02, "RPBE": 4.03, "range": "1.01 eV, 30% of their mean size (0.46 eV without RPBE)", "signs": "agree"}, "in_rev-vdW-DF2": {"bonded": "C to 1 Si and 2 Ti; C to 1 Si and 1 Ti", "bonds_to_the_slab_Å": {"C1–Si(s)": [1.89], "C1–Ti(s)": [2.21, 2.26], "C2–Si(s)": [1.94], "C2–Ti(s)": [2.32]}, "own_bonds_Å": {"C1–C2": 1.4, "C2–C3": 1.51, "C3–H4": 1.1, "C3–H5": 1.1, "C3–H6": 1.1}, "bader_charge_e": -1.83, "bader_charges_e": {"C1": -1.18, "C2": -0.73, "C3": 0.04, "H4": 0.02, "H5": 0.01, "H6": 0.01}, "work_function_eV": {"clean": 4.95, "with_it": 4.73}, "d_band_centre_of_the_bonded_atoms_when_clean_eV": 1.01, "largest_move_of_a_slab_atom_Å": 0.19, "wavenumbers_cm-1": "122 156 200 257 371 408 450 574 921 976 1044 1292 1347 1414 1422 2911 2968 2999", "poses_and_their_eV_above_it_on_the_structures_mesh": [["C to 1 Si and 2 Ti; C to 1 Si and 1 Ti", 0.0], ["C to 2 Si and 2 Ti; C to 1 Si and 1 Ti", 0.23], ["C to 1 Si and 1 Ti; C to 1 Ti", 0.33], ["C to 2 Si and 2 Ti; C to 1 Si and 1 Ti", 0.36]], "structure_Å": "C1 0.00 0.00 0.35; C2 -1.32 0.01 0.82; C3 -1.73 0.58 2.16; H4 -1.65 -0.21 2.93; H5 -2.77 0.94 2.15; H6 -1.07 1.41 2.46; Ti(s) -1.08 1.19 -1.16; Ti(s) 1.42 -1.09 -1.02; Si(s) 1.32 1.34 0.18; Si(s) -2.67 -0.81 -0.30"}, "run_times": ["a search for a fragment's poses with the learned potential PET-MAD (96 atoms): 490 s on 16 vCPUs (AMD EPYC).", "relaxations with a learned potential, and not DFT (96 atoms): 17 s on one shared H100.", "rev-vdW-DF2 relaxation of a slab, 6 runs (90 to 96 atoms): 52 to 286 s each on 16 vCPUs (AMD EPYC, Intel Xeon).", "rev-vdW-DF2 single point on a slab, with a search for lower electronic states, 3 runs (90 to 96 atoms): 31 to 373 s each on 16 vCPUs (AMD EPYC, Intel Xeon).", "r²SCAN+rVV10 single point on a slab, with a search for lower electronic states, 2 runs (90 to 96 atoms): 119 to 421 s each on 16 vCPUs (AMD EPYC, Intel Xeon).", "optB88-vdW single point on a slab, with a search for lower electronic states, 2 runs (90 to 96 atoms): 33 to 53 s each on 16 vCPUs (AMD EPYC).", "RPBE single point on a slab, with a search for lower electronic states, 2 runs (90 to 96 atoms): 44 to 88 s each on 16 vCPUs (AMD EPYC, Intel Xeon).", "rev-vdW-DF2 force constants of an adsorbate by finite differences in the DFT code (96 atoms): 590 s on 16 vCPUs (AMD EPYC)."]}